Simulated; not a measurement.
{"formula": "LaYCu10", "space_group": "Pmmm", "property": "plasma frequency and Fermi velocity", "method": {"name": "r²SCAN", "program": "The DFT code and BoltzTraP2 26.3.1", "known_error": "In our tests on 28 metals, its plasma frequencies missed the measured ones by 13% in the median and were mostly too high, most of all in the magnets Fe and FeSn, at 1.7 and 2.6 times the measured."}, "notes": ["BoltzTraP2 interpolated the bands from 3432 irreducible k-points. The sums over the Fermi surface are at 300 K, without spin–orbit coupling. The plasma frequency is Drude's, unscreened. All electrons are taken to have one mean free path λ, which isn't calculated. Correlations that make electrons heavier are left out."], "structure": {"cell": {"a": 4.055, "b": 5.069, "c": 8.775}, "sites": [["La", "1a", 0, 0, 0], ["Y", "1g", 0, 0.5, 0.5], ["Cu", "1d", 0.5, 0, 0.5], ["Cu", "1f", 0.5, 0.5, 0], ["Cu", "2q", 0, 0, 0.3385], ["Cu", "2r", 0, 0.5, 0.1725], ["Cu", "4v", 0.5, 0.254, 0.2568]], "relaxed_in": "r²SCAN", "starting_structure": "a calculated one from the Alexandria database"}, "values": {"plasma_frequency_eV": 4.89, "rms_fermi_velocity_1e5_m_per_s": 5.05, "resistivity_times_mean_free_path_1e-16_ohm_m2": 11.5, "lowest_plasma_frequency_eV": 3.82, "highest_plasma_frequency_eV": 6.51, "resistivity_times_mean_free_path_along_best_axis_1e-16_ohm_m2": 7.35, "resistivity_times_mean_free_path_along_worst_axis_1e-16_ohm_m2": 16.2}, "ground_state": {"method": "r²SCAN", "program": "dft", "energy_above_hull_meV_per_atom": 0, "magnetic_order": "none"}, "notes_on_the_results": {"notes": ["The plasma frequency is 6.51 eV along a, 3.86 along b and 3.82 along c, with a root mean square of 4.89. On their own k-mesh, these sums have 0.54 states per eV and atom at the Fermi level.", "The resistivity times λ is 7.35 × 10⁻¹⁶ Ω m² along a, 15.6 along b and 16.2 along c, with a harmonic mean of 11.5."]}, "run_times": {"this_property": ["r²SCAN single point with band energies, 14 runs (12 atoms, 252 k-points): from 12 s (bands at 80 k-points) to 30 s (bands at 660 k-points) on 16 vCPUs (AMD EPYC), summing to 5.5 min.", "BoltzTraP2, band interpolation and Boltzmann transport, 4 runs (12 atoms, 9 bands): from 4 s (80 irreducible k-points) to 13 s (1,320 irreducible k-points) on 4 vCPUs (AMD EPYC), summing to 27 s.", "BoltzTraP2, band interpolation and Boltzmann transport (12 atoms, 9 bands, 3,432 irreducible k-points): 96 s on 32 vCPUs (AMD EPYC).", "Together these used 2.3 vCPU-hours."]}}